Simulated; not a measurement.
{"formula": "Rb4NaPa3Se8", "space_group": "R-3m", "property": "Bader charges", "method": {"name": "r²SCAN+rVV10, with Bader's analysis of the density", "program": "our DFT code", "known_error": "In our tests on over 100 crystals, our DFT code's and VASP's mean charges of an element differed by 0.01 e in the median, and by about 0.3 e at most, in perchlorates, where our DFT code's match a calculation with all the electrons."}, "notes": ["A Bader charge is not an oxidation state: in a salt it's usually smaller, and in an alloy it also counts how the atoms share the space.", "Our own script averages the atoms' charges, and gives any maximum of the density on a bond between two like atoms of a non-metal or metalloid to those atoms.", "The values leave out spin–orbit coupling.", "The remaining notes are on the crystal's structure and ground state.", "Few compounds of Pa have been made, so a missing competing phase is likelier than usual.", "A partly filled 5f shell has several states in r²SCAN, and a calculation can end in one that is up to 0.1 eV per atom above the lowest, with another gap and another ranking of the magnetic orders.", "r²SCAN puts the filled 5f levels of protactinium too high and the empty ones too low, so the real gap may be much wider than r²SCAN's.", "r²SCAN+rVV10 can choose the wrong magnetic order, or give one to a crystal that really has none."], "caution": "The crystal's structure or ground state is in some doubt; see the notes after the results.", "structure": {"cell": {"a": 8.583, "c": 23.678}, "sites": [["Rb", "3a", 0, 0, 0], ["Rb", "9e", 0.5, 0, 0], ["Na", "3b", 0, 0, 0.5], ["Pa", "9d", 0.5, 0, 0.5], ["Se", "6c", 0, 0, 0.2343], ["Se", "18h", 0.1599, 0.8401, 0.1003]], "relaxed_in": "r²SCAN+rVV10", "starting_structure": "a calculated one from the Alexandria database"}, "values": {"mean_charges_e": {"Rb": 0.79, "Na": 0.86, "Pa": 2.04, "Se": -1.27}, "mean_basin_volumes_Å3": {"Rb": 28.6, "Na": 9.6, "Pa": 22.4, "Se": 39.0}}, "ground_state": {"method": "r²SCAN+rVV10", "program": "our DFT code", "energy_above_hull_meV_per_atom": 21, "magnetic_order": "antiferromagnetic", "kind_of_order_is_decided_in_this_method": false}, "notes_on_the_results": {"notes": ["The remaining notes are on the crystal's structure and ground state.", "The ground state's moments on protactinium are the spins alone, without the orbital moments that spin–orbit coupling brings. The real moments on protactinium, and their order, may be quite different, or they may vanish.", "In its magnetic order, a distortion strains the crystal by up to 0.5% and shifts atoms by up to 0.05 Å, which is averaged out in the structure that is given.", "The ground state's band edges weren't searched for again with spin–orbit coupling, so its gap with that may be too wide."]}, "run_times": {"this_property": ["Our DFT code, r²SCAN+rVV10 single point with Bader charges (32 atoms, 224 k-points, spin-polarised): 34 min on 16 vCPUs (AMD EPYC)."]}}